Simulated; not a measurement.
{"formula": "Mg6AlSn", "space_group": "Amm2", "property": "optical response and colour of a metal", "method": {"name": "r²SCAN", "program": "dft", "known_error": "In our tests on 21 metals, its reflectance near 633 nm missed the measured one by 4 percentage points in the median, but by 19 to 28 in copper, TiN and AuAl₂, and in an earlier test by 38 in VN."}, "notes": ["The spectrum is that of independent particles, without local fields or spin–orbit coupling. The free electrons' damping isn't calculated, but taken as 0.1 eV. The transitions between bands are smeared by 0.1 eV, and their lifetimes, which would smooth peaks and dips, are left out.", "A reflectance is a flat surface's at normal incidence, and the colour is that of its mirror reflection in daylight. They and ε are means over polarisations. The film is free-standing and has that mean ε, and the sunlight is AM1.5G. The sphere is far smaller than the wavelength, and a value for a range is a mean over photon energy.", "The lowest plasmon is taken as the first energy at which ε₁ rises through zero with an ε₂ under 2, or under 5 if that zero is sharp. The strongest peak of energy loss can lie far higher. Over 8 eV ε₁ often grazes zero, so the plasmon can be many eV wide, and another zero could have counted. Its energy hasn't been tested against measurement."], "caution": "The crystal's structure or ground state is in some doubt; see the notes after the results.", "values": {"unscreened_plasma_energy_of_free_electrons_eV": 6.3, "least_unscreened_plasma_energy_over_polarisations_eV": 6.04, "polarisation_of_plasmon_and_onset": "along a", "lowest_plasmon_eV": 12.17, "interband_onset_eV": null, "reflectance_percent": {"450 nm": 85, "550 nm": 86, "633 nm": 85, "650 nm": 85}, "permittivity_at_633_nm": {"ε1": -34, "ε2": 20}, "interband_ε2": {"0.5 eV": 139, "0.75 eV": 106, "1 eV": 80, "1.25 eV": 59, "1.5 eV": 41, "2 eV": 19, "3 eV": 5.5, "5 eV": 1.0}, "plasmonic_quality_−ε1/ε2_at_633_nm": 1.7, "colour_CIELAB": {"L*": 94, "a*": 0, "b*": 0, "C*": 0}, "sunlight_absorbed_by_an_opaque_piece_percent": 15, "daylight_through_a_10_nm_film_percent": 16, "width_of_hyperbolic_range_eV": 0.0, "absorption_of_a_small_sphere_in_water_um2_per_um3": {"400 to 700 nm": 5.7, "700 to 1350 nm": 1.5}, "mean_interband_ε2_from_800_to_2500_nm": 81}, "structure": {"cell": {"a": 5.067, "b": 6.362, "c": 10.747}, "sites": [["Mg", "2a", 0, 0, 0], ["Mg", "2a", 0, 0, 0.4971], ["Mg", "4d", 0, 0.2421, 0.2464], ["Mg", "4e", 0.5, 0.2497, 0.9162], ["Al", "2b", 0.5, 0, 0.165], ["Sn", "2b", 0.5, 0, 0.6666]], "relaxed_in": "r²SCAN", "starting_structure": "a calculated one from the Alexandria database"}, "ground_state": {"method": "r²SCAN", "program": "dft", "energy_above_hull_meV_per_atom": 91, "magnetic_order": "none"}, "notes_on_the_results": {"notes": ["The free electrons' plasma energy is 6.30 eV (6.8 along a, 6.1 along b and 6.0 along c). The plasmon is given for light polarised along a, where the crystal conducts best. With the transitions between bands, the lowest plasmon lies at 12.17 eV, where that polarisation's ε₁ rises through zero and ε₂, with the free electrons' part, is 0.09.", "For light polarised along a, the ε₂ of the transitions between bands is already over 1 at 0.3 eV, the lowest energy that is looked at, so no onset is given. A clear window, in which it stays under 1 just above the plasmon, is looked for only where the plasmon lies under 5 eV.", "The absorption of a small sphere of it in water has no strong, clear peak between 0.5 and 5 eV, but rises to 125 μm² per μm³ by 5 eV. The sphere's plasmon needs ε₁ near −3.5 and a small ε₂.", "The remaining notes are on the crystal's structure and ground state.", "Another structure of this formula, one from Alexandria in space group P4/mmm, lies 54 meV per atom below the crystal."]}, "run_times": {"this_property": ["r²SCAN single point with independent-particle optics (8 atoms, 360 k-points, 180-point k-mesh for the optics, 93 bands, k·p interpolation between the k-points): 2.3 min on 4 vCPUs (Intel Xeon)."]}}